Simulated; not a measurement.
{"material": "amorphous Al₀.₈Sn₀.₂O₁.₆ on 4H-SiC", "family": "amorphous insulators on GaN and silicon carbide", "design": {"channel": "4H-SiC", "host": "Al", "guest": "Sn", "share": 0.2, "nitrogen": 0}, "what": "one periodic stack of amorphous Al₀.₈Sn₀.₂O₁.₆ and 4H-SiC(0001), with two interfaces", "formula": "Al36Sn9C120H24O84Si120", "method": "Quenched from the melt with the learned potential PET-MAD, and partly relaxed in r²SCAN with the channel's inner planes held. The barriers use this stack's line-up, HSE06 edges for the channel, and dielectric-dependent PBE0 edges for the vibrating glass. The channel is two mirrored halves, whose backs are capped with hydrogen and face each other across a gap.", "check_against_measurements": {"summary": "Barriers for holes were compared with 18 photoemission values from three groups, mostly of simple oxides on GaN. A change of insulator within one group's values was 0.63 eV off, against 1.03 eV for predicting no change, but among the metal oxides alone it was hardly better than predicting no change. Barriers for electrons failed the same check (1.6 eV off, no better than no change), and oxynitrides, the interface's own dipole and the other properties are unchecked.", "properties": {"barrier for holes": {"bar": "missed, with an error in a change of 0.63 eV, where 0.5 was allowed and predicting no change gives 1.03", "least_change_taken_as_resolved": "0.65 eV"}}, "failed": {"barrier for electrons": "an error in a change of 1.63 eV, against a bar of 0.50 and 1.60 for predicting no change"}}, "known_limit": "Against 12 measured cases on GaN and SiC, ten of this method's conduction edges were within about 0.8 eV, as often high as low. MgO's was about 3 eV too low, and that of an oxide of Al and Ti 1.5 eV too high. So a change in the barrier for electrons between insulators was no better than predicting none.", "caveats": ["By our own rule, a cell is partly crystallised if its cations' strongest Bragg peak is over half a perfect crystal's. Glassy ones have 0.15 to 0.4 of it, and some lie between.", "The hybrid's gaps of these glasses can miss those of real films by about 2 eV either way. Silica's is 9.9 eV against a measured 8.9 (Afanas'ev and Stesmans, 2000), and MgO's barriers on GaN are 2.3 eV for holes and 0.1 for electrons, against a measured 1.2 and 2.8 (Supardan and colleagues, 2019)."], "against_photoemission": "This very pair wasn't compared. In the check's Al₂O₃ on 4H-SiC, the insulator's conduction edge over the channel's valence edge is 0.82 eV below one group's measured value, and the barrier for holes is 0.71 eV above one group's measured value. This design may miss by another amount.", "quench_ps": 13.8, "partly_crystallised": false, "strongest_bragg_peak_of_the_cations": 0.26, "barriers_ev": {"electrons": null, "holes": null}, "r2scan_gap_at_one_k_point_ev": 0.0, "largest_force_left_ev_angstrom": 0.065, "structure_from_learned_potential": {"lattice_angstrom": [[9.228, 5.328, 0.0], [-9.228, 5.328, 0.0], [0.0, 0.0, 45.907]], "sites_fractional": [["Si", 0.9935, 0.4955, 0.5966], ["Si", 0.1655, 0.837, 0.5989], ["Si", 0.9988, 0.9986, 0.597], ["Si", 0.1649, 0.3362, 0.5968], ["Si", 0.3348, 0.672, 0.5987], ["Si", 0.3318, 0.173, 0.599], ["Si", 0.5024, 0.5067, 0.5951], ["Si", 0.6682, 0.8363, 0.5954], ["Si", 0.5009, 0.9976, 0.5991], ["Si", 0.6621, 0.3347, 0.5975], ["Si", 0.8325, 0.6668, 0.5964], ["Si", 0.8355, 0.1669, 0.5978], ["C", 0.1641, 0.6677, 0.5847], ["C", 0.3342, 0.0045, 0.5853], ["C", 0.1656, 0.1671, 0.5836], ["C", 0.3333, 0.5035, 0.5834], ["C", 0.5009, 0.8346, 0.5824], ["C", 0.4974, 0.3349, 0.5831], ["C", 0.669, 0.6701, 0.5819], ["C", 0.8349, 0.0017, 0.5825], ["C", 0.6669, 0.1691, 0.5847], ["C", 0.8286, 0.4996, 0.5827], ["C", 0.999, 0.8328, 0.5831], ["C", 0.9992, 0.3333, 0.5824], ["Si", 0.1665, 0.6672, 0.5432], ["Si", 0.3336, 0.001, 0.5435], ["Si", 0.1666, 0.1664, 0.5426], ["Si", 0.3331, 0.5011, 0.5425], ["Si", 0.4998, 0.8336, 0.5423], ["Si", 0.4992, 0.3328, 0.5423], ["Si", 0.6672, 0.6674, 0.5416], ["Si", 0.8337, 0.0006, 0.5421], ["Si", 0.6666, 0.167, 0.5432], ["Si", 0.8323, 0.4997, 0.5421], ["Si", 1.0, 0.8331, 0.5423], ["Si", 0.9997, 0.333, 0.5421], ["C", 0.1667, 0.5, 0.5285], ["C", 0.3333, 0.8333, 0.5285], ["C", 0.1667, 1.0, 0.5285], ["C", 0.3333, 0.3333, 0.5285], ["C", 0.5, 0.6667, 0.5285], ["C", 0.5, 0.1667, 0.5285], ["C", 0.6667, 0.5, 0.5285], ["C", 0.8333, 0.8333, 0.5285], ["C", 0.6667, 1.0, 0.5285], ["C", 0.8333, 0.3333, 0.5285], ["C", 0.0, 0.6667, 0.5285], ["C", 0.0, 0.1667, 0.5285], ["Si", 0.1667, 0.5, 0.4873], ["Si", 0.3333, 0.8333, 0.4873], ["Si", 0.1667, 1.0, 0.4873], ["Si", 0.3333, 0.3333, 0.4873], ["Si", 0.5, 0.6667, 0.4873], ["Si", 0.5, 0.1667, 0.4873], ["Si", 0.6667, 0.5, 0.4873], ["Si", 0.8333, 0.8333, 0.4873], ["Si", 0.6667, 1.0, 0.4873], ["Si", 0.8333, 0.3333, 0.4873], ["Si", 0.0, 0.6667, 0.4873], ["Si", 0.0, 0.1667, 0.4873], ["C", 0.1667, 0.6667, 0.4735], ["C", 0.3333, 0.0, 0.4735], ["C", 0.1667, 0.1667, 0.4735], ["C", 0.3333, 0.5, 0.4735], ["C", 0.5, 0.8333, 0.4735], ["C", 0.5, 0.3333, 0.4735], ["C", 0.6667, 0.6667, 0.4735], ["C", 0.8333, 0.0, 0.4735], ["C", 0.6667, 0.1667, 0.4735], ["C", 0.8333, 0.5, 0.4735], ["C", 0.0, 0.8333, 0.4735], ["C", 0.0, 0.3333, 0.4735], ["Si", 0.1667, 0.6667, 0.4324], ["Si", 0.3333, 0.0, 0.4324], ["Si", 0.1667, 0.1667, 0.4324], ["Si", 0.3333, 0.5, 0.4324], ["Si", 0.5, 0.8333, 0.4324], ["Si", 0.5, 0.3333, 0.4324], ["Si", 0.6667, 0.6667, 0.4324], ["Si", 0.8333, 0.0, 0.4324], ["Si", 0.6667, 0.1667, 0.4324], ["Si", 0.8333, 0.5, 0.4324], ["Si", 0.0, 0.8333, 0.4324], ["Si", 0.0, 0.3333, 0.4324], ["C", 1.0, 0.5, 0.4188], ["C", 0.1667, 0.8333, 0.4188], ["C", 0.0, 0.0, 0.4188], ["C", 0.1667, 0.3333, 0.4188], ["C", 0.3333, 0.6667, 0.4188], ["C", 0.3333, 0.1667, 0.4188], ["C", 0.5, 0.5, 0.4188], ["C", 0.6667, 0.8333, 0.4188], ["C", 0.5, 1.0, 0.4188], ["C", 0.6667, 0.3333, 0.4188], ["C", 0.8333, 0.6667, 0.4188], ["C", 0.8333, 0.1667, 0.4188], ["Si", 1.0, 0.5, 0.3776], ["Si", 0.1667, 0.8333, 0.3776], ["Si", 0.0, 0.0, 0.3776], ["Si", 0.1667, 0.3333, 0.3776], ["Si", 0.3333, 0.6667, 0.3776], ["Si", 0.3333, 0.1667, 0.3776], ["Si", 0.5, 0.5, 0.3776], ["Si", 0.6667, 0.8333, 0.3776], ["Si", 0.5, 1.0, 0.3776], ["Si", 0.6667, 0.3333, 0.3776], ["Si", 0.8333, 0.6667, 0.3776], ["Si", 0.8333, 0.1667, 0.3776], ["C", 0.1667, 0.6667, 0.3638], ["C", 0.3333, 0.0, 0.3638], ["C", 0.1667, 0.1667, 0.3638], ["C", 0.3333, 0.5, 0.3638], ["C", 0.5, 0.8333, 0.3638], ["C", 0.5, 0.3333, 0.3638], ["C", 0.6667, 0.6667, 0.3638], ["C", 0.8333, 0.0, 0.3638], ["C", 0.6667, 0.1667, 0.3638], ["C", 0.8333, 0.5, 0.3638], ["C", 0.0, 0.8333, 0.3638], ["C", 0.0, 0.3333, 0.3638], ["H", 0.1667, 0.6667, 0.3405], ["H", 0.3333, 0.0, 0.3405], ["H", 0.1667, 0.1667, 0.3405], ["H", 0.3333, 0.5, 0.3405], ["H", 0.5, 0.8333, 0.3405], ["H", 0.5, 0.3333, 0.3405], ["H", 0.6667, 0.6667, 0.3405], ["H", 0.8333, 0.0, 0.3405], ["H", 0.6667, 0.1667, 0.3405], ["H", 0.8333, 0.5, 0.3405], ["H", 0.0, 0.8333, 0.3405], ["H", 0.0, 0.3333, 0.3405], ["Si", 0.9978, 0.5005, 0.999], ["Si", 0.1627, 0.8328, 0.0012], ["Si", 0.9947, 0.0008, 0.9997], ["Si", 0.1632, 0.3345, 0.9986], ["Si", 0.3329, 0.6668, 0.0021], ["Si", 0.3317, 0.1692, 0.9972], ["Si", 0.4989, 0.5031, 0.999], ["Si", 0.6661, 0.837, 0.001], ["Si", 0.5002, 0.0039, 0.0006], ["Si", 0.6653, 0.3432, 0.9969], ["Si", 0.8301, 0.6704, 0.9995], ["Si", 0.8296, 0.1677, 0.9989], ["C", 0.1652, 0.6661, 0.0142], ["C", 0.3322, 0.0028, 0.0131], ["C", 0.1651, 0.1677, 0.0123], ["C", 0.332, 0.4996, 0.0137], ["C", 0.4998, 0.8367, 0.0145], ["C", 0.4972, 0.3358, 0.0124], ["C", 0.6638, 0.6688, 0.014], ["C", 0.8298, 0.0028, 0.0145], ["C", 0.6649, 0.1733, 0.0124], ["C", 0.8323, 0.5041, 0.0128], ["C", 0.9968, 0.8342, 0.0139], ["C", 0.9968, 0.3334, 0.0131], ["Si", 0.166, 0.6661, 0.055], ["Si", 0.3334, 0.0012, 0.0544], ["Si", 0.1667, 0.1669, 0.0539], ["Si", 0.3332, 0.4993, 0.0547], ["Si", 0.5004, 0.8342, 0.0552], ["Si", 0.4995, 0.3336, 0.0539], ["Si", 0.6662, 0.6668, 0.0548], ["Si", 0.8328, 0.0007, 0.0549], ["Si", 0.6666, 0.1686, 0.0541], ["Si", 0.833, 0.5006, 0.0541], ["Si", 0.9991, 0.8332, 0.0547], ["Si", 0.9993, 0.333, 0.0542], ["C", 0.1667, 0.5, 0.0684], ["C", 0.3333, 0.8333, 0.0684], ["C", 0.1667, 1.0, 0.0684], ["C", 0.3333, 0.3333, 0.0684], ["C", 0.5, 0.6667, 0.0684], ["C", 0.5, 0.1667, 0.0684], ["C", 0.6667, 0.5, 0.0684], ["C", 0.8333, 0.8333, 0.0684], ["C", 0.6667, 1.0, 0.0684], ["C", 0.8333, 0.3333, 0.0684], ["C", 0.0, 0.6667, 0.0684], ["C", 0.0, 0.1667, 0.0684], ["Si", 0.1667, 0.5, 0.1097], ["Si", 0.3333, 0.8333, 0.1097], ["Si", 0.1667, 1.0, 0.1097], ["Si", 0.3333, 0.3333, 0.1097], ["Si", 0.5, 0.6667, 0.1097], ["Si", 0.5, 0.1667, 0.1097], ["Si", 0.6667, 0.5, 0.1097], ["Si", 0.8333, 0.8333, 0.1097], ["Si", 0.6667, 1.0, 0.1097], ["Si", 0.8333, 0.3333, 0.1097], ["Si", 0.0, 0.6667, 0.1097], ["Si", 0.0, 0.1667, 0.1097], ["C", 0.1667, 0.6667, 0.1234], ["C", 0.3333, 0.0, 0.1234], ["C", 0.1667, 0.1667, 0.1234], ["C", 0.3333, 0.5, 0.1234], ["C", 0.5, 0.8333, 0.1234], ["C", 0.5, 0.3333, 0.1234], ["C", 0.6667, 0.6667, 0.1234], ["C", 0.8333, 0.0, 0.1234], ["C", 0.6667, 0.1667, 0.1234], ["C", 0.8333, 0.5, 0.1234], ["C", 0.0, 0.8333, 0.1234], ["C", 0.0, 0.3333, 0.1234], ["Si", 0.1667, 0.6667, 0.1646], ["Si", 0.3333, 0.0, 0.1646], ["Si", 0.1667, 0.1667, 0.1646], ["Si", 0.3333, 0.5, 0.1646], ["Si", 0.5, 0.8333, 0.1646], ["Si", 0.5, 0.3333, 0.1646], ["Si", 0.6667, 0.6667, 0.1646], ["Si", 0.8333, 0.0, 0.1646], ["Si", 0.6667, 0.1667, 0.1646], ["Si", 0.8333, 0.5, 0.1646], ["Si", 0.0, 0.8333, 0.1646], ["Si", 0.0, 0.3333, 0.1646], ["C", 1.0, 0.5, 0.1781], ["C", 0.1667, 0.8333, 0.1781], ["C", 0.0, 0.0, 0.1781], ["C", 0.1667, 0.3333, 0.1781], ["C", 0.3333, 0.6667, 0.1781], ["C", 0.3333, 0.1667, 0.1781], ["C", 0.5, 0.5, 0.1781], ["C", 0.6667, 0.8333, 0.1781], ["C", 0.5, 1.0, 0.1781], ["C", 0.6667, 0.3333, 0.1781], ["C", 0.8333, 0.6667, 0.1781], ["C", 0.8333, 0.1667, 0.1781], ["Si", 1.0, 0.5, 0.2194], ["Si", 0.1667, 0.8333, 0.2194], ["Si", 0.0, 0.0, 0.2194], ["Si", 0.1667, 0.3333, 0.2194], ["Si", 0.3333, 0.6667, 0.2194], ["Si", 0.3333, 0.1667, 0.2194], ["Si", 0.5, 0.5, 0.2194], ["Si", 0.6667, 0.8333, 0.2194], ["Si", 0.5, 1.0, 0.2194], ["Si", 0.6667, 0.3333, 0.2194], ["Si", 0.8333, 0.6667, 0.2194], ["Si", 0.8333, 0.1667, 0.2194], ["C", 0.1667, 0.6667, 0.2331], ["C", 0.3333, 0.0, 0.2331], ["C", 0.1667, 0.1667, 0.2331], ["C", 0.3333, 0.5, 0.2331], ["C", 0.5, 0.8333, 0.2331], ["C", 0.5, 0.3333, 0.2331], ["C", 0.6667, 0.6667, 0.2331], ["C", 0.8333, 0.0, 0.2331], ["C", 0.6667, 0.1667, 0.2331], ["C", 0.8333, 0.5, 0.2331], ["C", 0.0, 0.8333, 0.2331], ["C", 0.0, 0.3333, 0.2331], ["H", 0.1667, 0.6667, 0.2564], ["H", 0.3333, 0.0, 0.2564], ["H", 0.1667, 0.1667, 0.2564], ["H", 0.3333, 0.5, 0.2564], ["H", 0.5, 0.8333, 0.2564], ["H", 0.5, 0.3333, 0.2564], ["H", 0.6667, 0.6667, 0.2564], ["H", 0.8333, 0.0, 0.2564], ["H", 0.6667, 0.1667, 0.2564], ["H", 0.8333, 0.5, 0.2564], ["H", 0.0, 0.8333, 0.2564], ["H", 0.0, 0.3333, 0.2564], ["Al", 0.4822, 0.8305, 0.657], ["O", 0.1309, 0.9415, 0.8241], ["O", 0.3554, 0.3694, 0.6773], ["Al", 0.0091, 0.3869, 0.8703], ["O", 0.8274, 0.2754, 0.7478], ["O", 0.6136, 0.3659, 0.7343], ["O", 0.6419, 0.8915, 0.8666], ["O", 0.5034, 0.9779, 0.6333], ["O", 0.8209, 0.75, 0.8723], ["Sn", 0.8367, 0.7704, 0.7896], ["O", 0.6554, 0.6794, 0.9203], ["O", 0.1233, 0.8629, 0.7026], ["Al", 0.5142, 0.4056, 0.8694], ["Al", 0.9686, 0.8521, 0.8455], ["Al", 0.5359, 0.7076, 0.7496], ["Al", 0.7071, 0.2751, 0.7216], ["O", 0.1629, 0.1987, 0.9132], ["O", 0.0087, 0.8342, 0.7662], ["O", 0.3455, 0.3346, 0.8503], ["Al", 0.3569, 0.5109, 0.8437], ["Al", 0.1876, 0.7106, 0.697], ["Sn", 0.017, 0.8315, 0.6643], ["Al", 0.6675, 0.6812, 0.655], ["O", 0.0327, 0.0431, 0.8626], ["O", 0.8482, 0.5555, 0.9177], ["O", 0.665, 0.371, 0.9621], ["Sn", 0.8436, 0.0215, 0.6626], ["O", 0.2706, 0.4827, 0.8082], ["O", 0.3472, 0.6903, 0.633], ["O", 0.5107, 0.5208, 0.9628], ["O", 0.3198, 0.9725, 0.9167], ["O", 0.1285, 0.1925, 0.8123], ["O", 0.1631, 0.3364, 0.6315], ["Al", 0.5538, 0.2037, 0.8262], ["O", 0.9687, 0.9852, 0.9655], ["O", 0.5287, 0.5216, 0.6304], ["O", 0.5185, 0.6856, 0.6721], ["Sn", 0.3437, 0.1735, 0.9186], ["O", 0.5186, 0.3652, 0.9078], ["Al", 0.4856, 0.653, 0.9407], ["O", 0.5229, 0.5772, 0.8675], ["O", 0.0238, 0.3788, 0.91], ["O", 0.1612, 0.8548, 0.6339], ["O", 0.1613, 0.8252, 0.9661], ["O", 0.817, 0.1597, 0.9637], ["O", 0.3071, 0.9947, 0.7644], ["O", 0.1239, 0.3644, 0.7578], ["Al", 0.2278, 0.137, 0.8402], ["O", 0.9984, 0.9907, 0.6327], ["Al", 0.6609, 0.7453, 0.882], ["Al", 0.6555, 0.5333, 0.7185], ["O", 0.6519, 0.9747, 0.6795], ["Al", 0.2565, 0.9113, 0.8803], ["O", 0.1127, 0.6533, 0.7339], ["O", 0.8098, 0.6768, 0.9639], ["O", 0.8707, 0.6735, 0.8234], ["O", 0.3737, 0.1326, 0.8179], ["O", 0.3521, 0.6513, 0.7622], ["Al", 0.0136, 0.7528, 0.7337], ["O", 0.0752, 0.7985, 0.8715], ["O", 0.8283, 0.8243, 0.675], ["O", 0.6443, 0.3457, 0.6338], ["Sn", 0.4541, 0.1962, 0.7588], ["Al", 0.1703, 0.3627, 0.9271], ["O", 0.1664, 0.3443, 0.964], ["O", 0.8236, 0.9747, 0.9156], ["Al", 0.7151, 0.084, 0.8698], ["O", 0.9273, 0.4893, 0.8655], ["O", 0.6507, 0.5068, 0.6771], ["O", 0.6651, 0.8361, 0.9642], ["Al", 0.4966, 0.3718, 0.6533], ["Sn", 0.9314, 0.1492, 0.7507], ["Al", 0.1918, 0.2436, 0.6588], ["Al", 0.5357, 0.9506, 0.7108], ["O", 0.3351, 0.8332, 0.8109], ["O", 0.9991, 0.5, 0.9642], ["O", 0.5007, 0.9926, 0.9641], ["O", 0.8984, 0.2007, 0.8556], ["O", 0.7917, 0.3249, 0.6887], ["O", 0.1622, 0.6663, 0.9159], ["Sn", 0.3162, 0.8235, 0.9436], ["Al", 0.2838, 0.6412, 0.8926], ["O", 0.6345, 0.3754, 0.8454], ["O", 0.3376, 0.2106, 0.6351], ["O", 0.2057, 0.5031, 0.8648], ["O", 0.5942, 0.8777, 0.7371], ["O", 0.6791, 0.8314, 0.6309], ["Sn", 0.6748, 0.0165, 0.9359], ["Al", 0.6746, 0.5137, 0.9394], ["O", 0.8672, 0.9179, 0.8197], ["O", 0.2401, 0.5533, 0.7041], ["O", 0.5835, 0.0679, 0.8425], ["O", 0.3092, 0.0981, 0.8739], ["Al", 0.3385, 0.6722, 0.8001], ["O", 0.3295, 0.5315, 0.9169], ["Al", 0.2282, 0.3315, 0.7858], ["O", 0.9833, 0.8704, 0.9183], ["Al", 0.3927, 0.541, 0.6932], ["O", 0.3752, 0.8343, 0.6888], ["O", 0.0188, 0.6407, 0.6744], ["O", 0.8272, 0.6608, 0.6329], ["Al", 0.8365, 0.8427, 0.9435], ["O", 0.8654, 0.1572, 0.795], ["O", 0.8405, 0.1543, 0.6325], ["Al", 0.0031, 0.0314, 0.9012], ["Al", 0.9857, 0.5111, 0.9274], ["O", 0.9591, 0.4618, 0.6303], ["O", 0.6749, 0.1315, 0.9029], ["O", 0.3443, 0.81, 0.8717], ["Al", 0.4787, 0.8658, 0.8438], ["O", 0.8783, 0.4299, 0.8062], ["O", 0.3572, 0.3077, 0.7674], ["O", 0.6427, 0.6854, 0.7752], ["O", 0.8342, 0.6478, 0.724], ["Al", 0.2664, 0.9521, 0.8011], ["Al", 0.1886, 0.5386, 0.7416], ["Al", 0.9465, 0.1102, 0.8253], ["O", 0.4828, 0.8092, 0.9215], ["Al", 0.8339, 0.4994, 0.8354], ["O", 0.0408, 0.1368, 0.6801], ["Al", 0.8003, 0.2778, 0.7861], ["Al", 0.9322, 0.7167, 0.8964], ["O", 0.3379, 0.1724, 0.9618], ["Sn", 0.8327, 0.4715, 0.6606], ["O", 0.6118, 0.2198, 0.7891], ["O", 0.3485, 0.6723, 0.9664], ["O", 0.4572, 0.7033, 0.8291], ["O", 0.542, 0.1103, 0.7232], ["O", 0.5116, 0.5711, 0.7234]]}, "structure_after_r2scan": {"lattice_angstrom": [[9.228, 5.328, 0.0], [-9.228, 5.328, 0.0], [0.0, 0.0, 45.907]], "sites_fractional": [["Si", 0.9952, 0.4936, 0.5967], ["Si", 0.1663, 0.8352, 0.5992], ["Si", 0.0001, 0.9978, 0.5971], ["Si", 0.1664, 0.3346, 0.5973], ["Si", 0.336, 0.67, 0.5989], ["Si", 0.3328, 0.1707, 0.5987], ["Si", 0.5037, 0.5045, 0.5955], ["Si", 0.6691, 0.8341, 0.5957], ["Si", 0.5019, 0.9955, 0.5996], ["Si", 0.6633, 0.3316, 0.5974], ["Si", 0.834, 0.665, 0.5967], ["Si", 0.8365, 0.165, 0.5982], ["C", 0.1644, 0.6655, 0.5849], ["C", 0.3344, 0.0016, 0.5855], ["C", 0.1659, 0.165, 0.5836], ["C", 0.3337, 0.5007, 0.5836], ["C", 0.5009, 0.8317, 0.5826], ["C", 0.498, 0.3326, 0.5832], ["C", 0.6694, 0.6678, 0.5822], ["C", 0.8348, 0.9991, 0.5827], ["C", 0.6667, 0.1656, 0.5849], ["C", 0.8294, 0.4974, 0.583], ["C", 0.9996, 0.831, 0.5833], ["C", 0.9998, 0.3305, 0.5826], ["Si", 0.1669, 0.6671, 0.5432], ["Si", 0.334, 0.0008, 0.5434], ["Si", 0.1669, 0.1666, 0.5426], ["Si", 0.3336, 0.501, 0.5426], ["Si", 0.5004, 0.8336, 0.5423], ["Si", 0.4997, 0.3329, 0.5422], ["Si", 0.6677, 0.6675, 0.5417], ["Si", 0.8341, 0.0005, 0.5422], ["Si", 0.667, 0.1666, 0.5432], ["Si", 0.8328, 0.4997, 0.5422], ["Si", 0.0003, 0.8331, 0.5424], ["Si", 0.0002, 0.3329, 0.5422], ["C", 0.1667, 0.5, 0.5285], ["C", 0.3333, 0.8333, 0.5285], ["C", 0.1667, 1.0, 0.5285], ["C", 0.3333, 0.3333, 0.5285], ["C", 0.5, 0.6667, 0.5285], ["C", 0.5, 0.1667, 0.5285], ["C", 0.6667, 0.5, 0.5285], ["C", 0.8333, 0.8333, 0.5285], ["C", 0.6667, 1.0, 0.5285], ["C", 0.8333, 0.3333, 0.5285], ["C", 0.0, 0.6667, 0.5285], ["C", 0.0, 0.1667, 0.5285], ["Si", 0.1667, 0.5, 0.4873], ["Si", 0.3333, 0.8333, 0.4873], ["Si", 0.1667, 1.0, 0.4873], ["Si", 0.3333, 0.3333, 0.4873], ["Si", 0.5, 0.6667, 0.4873], ["Si", 0.5, 0.1667, 0.4873], ["Si", 0.6667, 0.5, 0.4873], ["Si", 0.8333, 0.8333, 0.4873], ["Si", 0.6667, 1.0, 0.4873], ["Si", 0.8333, 0.3333, 0.4873], ["Si", 0.0, 0.6667, 0.4873], ["Si", 0.0, 0.1667, 0.4873], ["C", 0.1667, 0.6667, 0.4735], ["C", 0.3333, 0.0, 0.4735], ["C", 0.1667, 0.1667, 0.4735], ["C", 0.3333, 0.5, 0.4735], ["C", 0.5, 0.8333, 0.4735], ["C", 0.5, 0.3333, 0.4735], ["C", 0.6667, 0.6667, 0.4735], ["C", 0.8333, 0.0, 0.4735], ["C", 0.6667, 0.1667, 0.4735], ["C", 0.8333, 0.5, 0.4735], ["C", 0.0, 0.8333, 0.4735], ["C", 0.0, 0.3333, 0.4735], ["Si", 0.1667, 0.6667, 0.4324], ["Si", 0.3333, 0.0, 0.4324], ["Si", 0.1667, 0.1667, 0.4324], ["Si", 0.3333, 0.5, 0.4324], ["Si", 0.5, 0.8333, 0.4324], ["Si", 0.5, 0.3333, 0.4324], ["Si", 0.6667, 0.6667, 0.4324], ["Si", 0.8333, 0.0, 0.4324], ["Si", 0.6667, 0.1667, 0.4324], ["Si", 0.8333, 0.5, 0.4324], ["Si", 0.0, 0.8333, 0.4324], ["Si", 0.0, 0.3333, 0.4324], ["C", 1.0, 0.5, 0.4188], ["C", 0.1667, 0.8333, 0.4188], ["C", 0.0, 0.0, 0.4188], ["C", 0.1667, 0.3333, 0.4188], ["C", 0.3333, 0.6667, 0.4188], ["C", 0.3333, 0.1667, 0.4188], ["C", 0.5, 0.5, 0.4188], ["C", 0.6667, 0.8333, 0.4188], ["C", 0.5, 1.0, 0.4188], ["C", 0.6667, 0.3333, 0.4188], ["C", 0.8333, 0.6667, 0.4188], ["C", 0.8333, 0.1667, 0.4188], ["Si", 1.0, 0.5, 0.3776], ["Si", 0.1667, 0.8333, 0.3776], ["Si", 0.0, 0.0, 0.3776], ["Si", 0.1667, 0.3333, 0.3776], ["Si", 0.3333, 0.6667, 0.3776], ["Si", 0.3333, 0.1667, 0.3776], ["Si", 0.5, 0.5, 0.3776], ["Si", 0.6667, 0.8333, 0.3776], ["Si", 0.5, 1.0, 0.3776], ["Si", 0.6667, 0.3333, 0.3776], ["Si", 0.8333, 0.6667, 0.3776], ["Si", 0.8333, 0.1667, 0.3776], ["C", 0.1667, 0.6667, 0.3638], ["C", 0.3333, 0.0, 0.3638], ["C", 0.1667, 0.1667, 0.3638], ["C", 0.3333, 0.5, 0.3638], ["C", 0.5, 0.8333, 0.3638], ["C", 0.5, 0.3333, 0.3638], ["C", 0.6667, 0.6667, 0.3638], ["C", 0.8333, 0.0, 0.3638], ["C", 0.6667, 0.1667, 0.3638], ["C", 0.8333, 0.5, 0.3638], ["C", 0.0, 0.8333, 0.3638], ["C", 0.0, 0.3333, 0.3638], ["H", 0.1667, 0.6667, 0.3405], ["H", 0.3333, 0.0, 0.3405], ["H", 0.1667, 0.1667, 0.3405], ["H", 0.3333, 0.5, 0.3405], ["H", 0.5, 0.8333, 0.3405], ["H", 0.5, 0.3333, 0.3405], ["H", 0.6667, 0.6667, 0.3405], ["H", 0.8333, 0.0, 0.3405], ["H", 0.6667, 0.1667, 0.3405], ["H", 0.8333, 0.5, 0.3405], ["H", 0.0, 0.8333, 0.3405], ["H", 0.0, 0.3333, 0.3405], ["Si", 0.0001, 0.4999, 0.9986], ["Si", 0.166, 0.8323, 0.0007], ["Si", 0.9976, 0.9999, 0.9998], ["Si", 0.1662, 0.3341, 0.9984], ["Si", 0.3353, 0.6655, 0.0019], ["Si", 0.334, 0.1677, 0.9969], ["Si", 0.5012, 0.5024, 0.9989], ["Si", 0.6685, 0.8356, 0.0008], ["Si", 0.5018, 0.0023, 0.0002], ["Si", 0.6676, 0.342, 0.997], ["Si", 0.8326, 0.6694, 0.9994], ["Si", 0.8315, 0.1666, 0.9987], ["C", 0.1665, 0.6643, 0.0141], ["C", 0.3336, 0.0015, 0.0131], ["C", 0.1665, 0.1663, 0.0124], ["C", 0.3332, 0.4978, 0.0138], ["C", 0.5012, 0.8351, 0.0144], ["C", 0.4978, 0.3338, 0.0124], ["C", 0.6655, 0.6672, 0.0141], ["C", 0.8314, 0.0015, 0.0145], ["C", 0.6657, 0.1715, 0.0125], ["C", 0.8339, 0.5024, 0.0129], ["C", 0.9992, 0.8325, 0.0139], ["C", 0.9983, 0.3319, 0.0129], ["Si", 0.1665, 0.6661, 0.0548], ["Si", 0.334, 0.0013, 0.0543], ["Si", 0.1674, 0.1671, 0.0539], ["Si", 0.3338, 0.4994, 0.0546], ["Si", 0.5009, 0.8343, 0.055], ["Si", 0.4999, 0.3336, 0.0538], ["Si", 0.6667, 0.6669, 0.0547], ["Si", 0.8334, 0.0008, 0.0549], ["Si", 0.667, 0.1685, 0.054], ["Si", 0.8337, 0.5007, 0.0541], ["Si", 0.9999, 0.8332, 0.0546], ["Si", 0.9999, 0.3331, 0.0541], ["C", 0.1667, 0.5, 0.0684], ["C", 0.3333, 0.8333, 0.0684], ["C", 0.1667, 1.0, 0.0684], ["C", 0.3333, 0.3333, 0.0684], ["C", 0.5, 0.6667, 0.0684], ["C", 0.5, 0.1667, 0.0684], ["C", 0.6667, 0.5, 0.0684], ["C", 0.8333, 0.8333, 0.0684], ["C", 0.6667, 1.0, 0.0684], ["C", 0.8333, 0.3333, 0.0684], ["C", 0.0, 0.6667, 0.0684], ["C", 0.0, 0.1667, 0.0684], ["Si", 0.1667, 0.5, 0.1097], ["Si", 0.3333, 0.8333, 0.1097], ["Si", 0.1667, 1.0, 0.1097], ["Si", 0.3333, 0.3333, 0.1097], ["Si", 0.5, 0.6667, 0.1097], ["Si", 0.5, 0.1667, 0.1097], ["Si", 0.6667, 0.5, 0.1097], ["Si", 0.8333, 0.8333, 0.1097], ["Si", 0.6667, 1.0, 0.1097], ["Si", 0.8333, 0.3333, 0.1097], ["Si", 0.0, 0.6667, 0.1097], ["Si", 0.0, 0.1667, 0.1097], ["C", 0.1667, 0.6667, 0.1234], ["C", 0.3333, 0.0, 0.1234], ["C", 0.1667, 0.1667, 0.1234], ["C", 0.3333, 0.5, 0.1234], ["C", 0.5, 0.8333, 0.1234], ["C", 0.5, 0.3333, 0.1234], ["C", 0.6667, 0.6667, 0.1234], ["C", 0.8333, 0.0, 0.1234], ["C", 0.6667, 0.1667, 0.1234], ["C", 0.8333, 0.5, 0.1234], ["C", 0.0, 0.8333, 0.1234], ["C", 0.0, 0.3333, 0.1234], ["Si", 0.1667, 0.6667, 0.1646], ["Si", 0.3333, 0.0, 0.1646], ["Si", 0.1667, 0.1667, 0.1646], ["Si", 0.3333, 0.5, 0.1646], ["Si", 0.5, 0.8333, 0.1646], ["Si", 0.5, 0.3333, 0.1646], ["Si", 0.6667, 0.6667, 0.1646], ["Si", 0.8333, 0.0, 0.1646], ["Si", 0.6667, 0.1667, 0.1646], ["Si", 0.8333, 0.5, 0.1646], ["Si", 0.0, 0.8333, 0.1646], ["Si", 0.0, 0.3333, 0.1646], ["C", 1.0, 0.5, 0.1781], ["C", 0.1667, 0.8333, 0.1781], ["C", 0.0, 0.0, 0.1781], ["C", 0.1667, 0.3333, 0.1781], ["C", 0.3333, 0.6667, 0.1781], ["C", 0.3333, 0.1667, 0.1781], ["C", 0.5, 0.5, 0.1781], ["C", 0.6667, 0.8333, 0.1781], ["C", 0.5, 1.0, 0.1781], ["C", 0.6667, 0.3333, 0.1781], ["C", 0.8333, 0.6667, 0.1781], ["C", 0.8333, 0.1667, 0.1781], ["Si", 1.0, 0.5, 0.2194], ["Si", 0.1667, 0.8333, 0.2194], ["Si", 0.0, 0.0, 0.2194], ["Si", 0.1667, 0.3333, 0.2194], ["Si", 0.3333, 0.6667, 0.2194], ["Si", 0.3333, 0.1667, 0.2194], ["Si", 0.5, 0.5, 0.2194], ["Si", 0.6667, 0.8333, 0.2194], ["Si", 0.5, 1.0, 0.2194], ["Si", 0.6667, 0.3333, 0.2194], ["Si", 0.8333, 0.6667, 0.2194], ["Si", 0.8333, 0.1667, 0.2194], ["C", 0.1667, 0.6667, 0.2331], ["C", 0.3333, 0.0, 0.2331], ["C", 0.1667, 0.1667, 0.2331], ["C", 0.3333, 0.5, 0.2331], ["C", 0.5, 0.8333, 0.2331], ["C", 0.5, 0.3333, 0.2331], ["C", 0.6667, 0.6667, 0.2331], ["C", 0.8333, 0.0, 0.2331], ["C", 0.6667, 0.1667, 0.2331], ["C", 0.8333, 0.5, 0.2331], ["C", 0.0, 0.8333, 0.2331], ["C", 0.0, 0.3333, 0.2331], ["H", 0.1667, 0.6667, 0.2564], ["H", 0.3333, 0.0, 0.2564], ["H", 0.1667, 0.1667, 0.2564], ["H", 0.3333, 0.5, 0.2564], ["H", 0.5, 0.8333, 0.2564], ["H", 0.5, 0.3333, 0.2564], ["H", 0.6667, 0.6667, 0.2564], ["H", 0.8333, 0.0, 0.2564], ["H", 0.6667, 0.1667, 0.2564], ["H", 0.8333, 0.5, 0.2564], ["H", 0.0, 0.8333, 0.2564], ["H", 0.0, 0.3333, 0.2564], ["Al", 0.4888, 0.8239, 0.6567], ["O", 0.1414, 0.9273, 0.825], ["O", 0.3598, 0.3599, 0.6774], ["Al", 0.0102, 0.3697, 0.8698], ["O", 0.8375, 0.2647, 0.7472], ["O", 0.6203, 0.3527, 0.734], ["O", 0.6442, 0.8765, 0.8671], ["O", 0.5031, 0.9715, 0.6337], ["O", 0.8262, 0.7399, 0.8721], ["Sn", 0.8403, 0.7527, 0.7891], ["O", 0.6598, 0.6736, 0.9201], ["O", 0.127, 0.8519, 0.7032], ["Al", 0.5194, 0.3892, 0.8686], ["Al", 0.9747, 0.8382, 0.845], ["Al", 0.5417, 0.6928, 0.7495], ["Al", 0.714, 0.2623, 0.7213], ["O", 0.1674, 0.1912, 0.9132], ["O", 0.0177, 0.818, 0.7675], ["O", 0.3506, 0.32, 0.8498], ["Al", 0.3613, 0.4943, 0.8435], ["Al", 0.1926, 0.6998, 0.697], ["Sn", 0.0178, 0.8203, 0.6652], ["Al", 0.6723, 0.676, 0.6547], ["O", 0.0386, 0.0316, 0.862], ["O", 0.8515, 0.5497, 0.9179], ["O", 0.6668, 0.369, 0.9624], ["Sn", 0.8491, 0.0167, 0.662], ["O", 0.277, 0.4676, 0.8078], ["O", 0.3498, 0.684, 0.6334], ["O", 0.5125, 0.5188, 0.9629], ["O", 0.3229, 0.9633, 0.9162], ["O", 0.1367, 0.1777, 0.8118], ["O", 0.1661, 0.332, 0.632], ["Al", 0.5626, 0.1898, 0.8252], ["O", 0.9718, 0.9813, 0.9658], ["O", 0.5319, 0.5161, 0.6308], ["O", 0.5231, 0.6774, 0.6726], ["Sn", 0.347, 0.1638, 0.9181], ["O", 0.5225, 0.355, 0.9076], ["Al", 0.4902, 0.6497, 0.9401], ["O", 0.5282, 0.5602, 0.8671], ["O", 0.0276, 0.3682, 0.91], ["O", 0.16, 0.848, 0.6344], ["O", 0.1672, 0.8226, 0.9659], ["O", 0.8168, 0.1562, 0.9637], ["O", 0.3125, 0.9801, 0.7642], ["O", 0.1324, 0.3511, 0.7572], ["Al", 0.2356, 0.1243, 0.8393], ["O", 0.9993, 0.9898, 0.6329], ["Al", 0.6631, 0.729, 0.8808], ["Al", 0.6605, 0.5197, 0.7181], ["O", 0.6569, 0.9671, 0.6795], ["Al", 0.2616, 0.9019, 0.8793], ["O", 0.1175, 0.6404, 0.734], ["O", 0.8131, 0.6745, 0.9639], ["O", 0.8762, 0.6571, 0.8232], ["O", 0.3821, 0.1188, 0.8175], ["O", 0.3577, 0.6373, 0.7621], ["Al", 0.0189, 0.7405, 0.7342], ["O", 0.0794, 0.7869, 0.8722], ["O", 0.8322, 0.8187, 0.6755], ["O", 0.6454, 0.3384, 0.6338], ["Sn", 0.461, 0.1797, 0.7581], ["Al", 0.1759, 0.3556, 0.9267], ["O", 0.1702, 0.3407, 0.9638], ["O", 0.8325, 0.9747, 0.9164], ["Al", 0.7193, 0.0692, 0.8693], ["O", 0.9305, 0.4744, 0.8663], ["O", 0.6565, 0.4974, 0.6773], ["O", 0.671, 0.8338, 0.9643], ["Al", 0.4995, 0.3643, 0.6529], ["Sn", 0.9431, 0.1401, 0.7483], ["Al", 0.1953, 0.2361, 0.6585], ["Al", 0.5419, 0.9367, 0.7109], ["O", 0.3427, 0.819, 0.8109], ["O", 0.9993, 0.4958, 0.964], ["O", 0.5023, 0.99, 0.964], ["O", 0.9028, 0.1847, 0.8552], ["O", 0.7977, 0.3148, 0.6885], ["O", 0.1642, 0.6558, 0.916], ["Sn", 0.3196, 0.8165, 0.943], ["Al", 0.2775, 0.6254, 0.8913], ["O", 0.64, 0.3595, 0.8451], ["O", 0.3381, 0.2047, 0.635], ["O", 0.2066, 0.4851, 0.8644], ["O", 0.6, 0.8622, 0.7368], ["O", 0.678, 0.8271, 0.6315], ["Sn", 0.6782, 0.0113, 0.9354], ["Al", 0.6794, 0.5104, 0.939], ["O", 0.8748, 0.9018, 0.8193], ["O", 0.2452, 0.5427, 0.7038], ["O", 0.5886, 0.0529, 0.8422], ["O", 0.3145, 0.0882, 0.8738], ["Al", 0.3456, 0.6572, 0.8], ["O", 0.3332, 0.5277, 0.9166], ["Al", 0.2363, 0.3172, 0.7853], ["O", 0.987, 0.8653, 0.9184], ["Al", 0.3983, 0.5312, 0.6931], ["O", 0.3803, 0.8246, 0.6891], ["O", 0.0182, 0.6297, 0.6753], ["O", 0.828, 0.6581, 0.6333], ["Al", 0.8412, 0.8405, 0.9433], ["O", 0.8758, 0.1406, 0.7935], ["O", 0.8403, 0.1509, 0.633], ["Al", 0.007, 0.0249, 0.9003], ["Al", 0.9873, 0.5009, 0.9267], ["O", 0.9628, 0.4592, 0.6305], ["O", 0.6827, 0.1254, 0.902], ["O", 0.3473, 0.7972, 0.8718], ["Al", 0.4815, 0.8516, 0.8434], ["O", 0.881, 0.4052, 0.8076], ["O", 0.3656, 0.2917, 0.7676], ["O", 0.6437, 0.6709, 0.7765], ["O", 0.8367, 0.6381, 0.7258], ["Al", 0.2732, 0.9376, 0.8008], ["Al", 0.1947, 0.5264, 0.7412], ["Al", 0.9541, 0.0944, 0.8244], ["O", 0.4927, 0.8098, 0.9226], ["Al", 0.8391, 0.4833, 0.8356], ["O", 0.0436, 0.1358, 0.6807], ["Al", 0.8079, 0.2595, 0.7855], ["Al", 0.9371, 0.7111, 0.8969], ["O", 0.3393, 0.1674, 0.9616], ["Sn", 0.8332, 0.4604, 0.6604], ["O", 0.619, 0.2026, 0.7882], ["O", 0.3511, 0.6679, 0.9663], ["O", 0.4595, 0.687, 0.83], ["O", 0.5509, 0.0962, 0.7242], ["O", 0.5164, 0.5568, 0.7233]]}, "definitions": "The barrier for holes is the channel's valence edge less the insulator's, and that for electrons is the insulator's conduction edge less the channel's. By our own rule, the glass's valence edge passes over one filled level for every 20 anions, which in oxides usually puts it 0.2 to 0.7 eV under the highest, and with nitrogen can put it further. Its conduction edge passes over up to as many empty levels that are spread over fewer than ten atoms.", "notes_on_the_results": {"why_null": "Most of this design's stacks have no gap, so charge can cross their interfaces and pin the line-up. The mean barriers are left null, as are those of each stack with no gap."}, "run_times": ["r²SCAN and HSE06 on the channel's crystal (8 atoms): 8 s on 16 vCPUs (Intel Xeon).", "melt, quench and vibrations of the glass with PET-MAD, 6 runs (117 atoms): 1,785 to 2,084 s each on 4 vCPUs (AMD EPYC, Intel Xeon).", "r²SCAN relaxation of the glass in the DFT code, 6 runs (117 atoms): 78 to 272 s each on 16 vCPUs (AMD EPYC).", "levels of the glass in the DFT code, once with HSE06 and twice with dielectric-dependent PBE0, 6 runs (117 atoms): 164 to 583 s each on 16 vCPUs (AMD EPYC, Intel Xeon).", "melt and quench of the insulator on the channel with PET-MAD, 10 runs (297 atoms): 1,209 to 7,583 s each on 16 vCPUs (AMD EPYC).", "r²SCAN relaxation of the stack in the DFT code, 10 runs (393 atoms): 218 to 491 s each on 16 vCPUs (AMD EPYC, Intel Xeon)."]}